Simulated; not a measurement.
{"material": "amorphous Hf₀.₆Ga₀.₄O₁.₈ on Si", "family": "amorphous insulators on silicon, germanium and other cubic channels", "design": {"channel": "Si", "host": "Hf", "guest": "Ga", "share": 0.4, "nitrogen": 0}, "what": "one periodic stack of amorphous Hf₀.₆Ga₀.₄O₁.₈ and Si(001), with two interfaces", "formula": "Ga16Hf24O88Si88", "method": "A stack is periodic, with two abrupt interfaces on Si(001), and has no native oxide, interlayer, hydrogen or fixed charge. The insulator has just enough extra anions to take the electrons of the faces' cut bonds. The insulator was melted and quenched between the faces by the learned potential PET-MAD, with every mass set to 25 u, under restraints that keep the channel whole, its back bonds free of anions, the anions apart and the film unpolarised. Then r²SCAN relaxed it for up to about eight steps at one k-point, with the channel's inner planes held, and lined up the two sides by the potentials at their atoms. The insulator's edges are medians over 6 cells of the glass alone, which PET-MAD quenched and r²SCAN relaxed. They are from PBE0 with 1/ε∞ of exact exchange, in one snapshot of PET-MAD's zero-point and 300 K vibrations. The channel's edges are HSE06's at r²SCAN's lattice, with the valence edge raised as spin–orbit coupling raises r²SCAN's. The code is our DFT code, but for the channel's lattice and spin–orbit shift and the glass's ε∞, which are VASP's.", "check_against_measurements": {"summary": "This method failed its check, against internal photoemission from one group on 12 channels and photoemission from seven groups on silicon. Between channels, a change in the insulator's conduction edge over the channel's valence edge was 0.68 eV off (root mean square), where 0.5 was allowed and predicting no change gives 0.70. A change of insulator was 0.69 eV off for electrons, against 0.64, and 0.87 for holes, against 0.92. Without silica, both were about twice as far off as predicting no change. Against internal photoemission, the conduction edges of insulators other than silica lay 0.5 eV too low on silicon, on average, and 0.5 eV too high on germanium. Barriers for holes were 0.7 eV too high on average, and Al₂O₃'s and HfO₂'s on silicon 0.9 to 2.3 eV too high. Nine of the alloy channels weren't compared, SiGe among them. The channel's gap, which the barrier for electrons subtracts, is unchecked, as are the density, the permittivity and the bonds.", "properties": {}}, "caveats": ["The potential feels no long-range field, and it sets where the ions near the interface end up, and so the interface's dipole. Melting eight pairs again in r²SCAN moved their mean barriers by up to 0.7 eV, and the standard errors leave that out.", "A stack has a gap if r²SCAN gives it over 0.3 eV at its one k-point. The others are averaged in, and the mean is unsound if they are the majority.", "By our own rule, a cell is partly crystallised if its cations' strongest Bragg peak is over half a perfect crystal's. Glassy ones have 0.15 to 0.4 of it, and some lie between.", "The hybrid's gaps of these glasses can miss those of real films by about 2 eV either way. Silica's is 9.9 eV against a measured 8.9 (Afanas'ev and Stesmans, 2000)."], "against_photoemission": "This very pair wasn't compared. In the check's HfO₂ on Si, the insulator's conduction edge over the channel's valence edge is 0.65 eV below the median of 3 series of measurements (whose values span 0.1 eV), and the barrier for holes is 1.12 eV above the median of 6 series of measurements (whose values span 0.6 eV). In the check's Hf₀.₇Si₀.₃O₂ on Si, the insulator's conduction edge over the channel's valence edge is 0.37 eV below the median of 2 series of measurements (whose values span 0.5 eV), and the barrier for holes is 1.20 eV above the median of 2 series of measurements (whose values span 0.6 eV). In the check's Hf₀.₉Si₀.₁O₂ on Si, the insulator's conduction edge over the channel's valence edge is 0.25 eV below one group's measured value, and the barrier for holes is 0.63 eV above one group's measured value. This design may miss by another amount.", "this_stack": {"electron_barrier_ev": 0.512, "hole_barrier_ev": 4.147, "r2scan_gap_at_one_k_point_ev": 1.018}, "mean_of_all_stacks": {"electron_barrier_ev": 0.793, "hole_barrier_ev": 3.866, "percent_with_a_gap": 90.0}, "partly_crystallised": false, "strongest_bragg_peak_of_the_cations": 0.302, "mean_atom_of_the_channel_faces": {"bonds_to_insulator_anions": 2.0, "bonds_to_insulator_cations": 0.0, "bonds_along_the_face": 0.0, "share_with_under_four_bonds": 0.0}, "largest_force_left_ev_angstrom": 0.066, "quench_ps": 14.1, "structure_from_learned_potential": {"lattice_angstrom": [[10.88, 0.0, 0.0], [0.0, 10.88, 0.0], [0.0, 0.0, 30.419]], "sites_fractional": [["Si", 0.03, 0.0131, 0.4483], ["Si", 0.2403, 0.2204, 0.4573], ["Si", 0.007, 0.5266, 0.4558], ["Si", 0.2312, 0.7145, 0.4424], ["Si", 0.5178, 0.0308, 0.4453], ["Si", 0.7321, 0.2283, 0.4482], ["Si", 0.5172, 0.5153, 0.4455], ["Si", 0.725, 0.722, 0.4517], ["Si", 0.1221, 0.372, 0.4135], ["Si", 0.3741, 0.133, 0.4019], ["Si", 0.1312, 0.8726, 0.4021], ["Si", 0.375, 0.6141, 0.3989], ["Si", 0.6289, 0.373, 0.4028], ["Si", 0.8797, 0.1204, 0.4056], ["Si", 0.6241, 0.8733, 0.4069], ["Si", 0.8721, 0.6246, 0.4048], ["Si", 0.0015, 0.2518, 0.3615], ["Si", 0.2529, 0.0007, 0.3577], ["Si", 0.9979, 0.7505, 0.3589], ["Si", 0.2428, 0.4888, 0.3594], ["Si", 0.5004, 0.2543, 0.3574], ["Si", 0.7511, 0.9968, 0.3601], ["Si", 0.4995, 0.7515, 0.3587], ["Si", 0.7521, 0.4995, 0.3582], ["Si", 0.125, 0.125, 0.313], ["Si", 0.375, 0.375, 0.313], ["Si", 0.125, 0.625, 0.313], ["Si", 0.375, 0.875, 0.313], ["Si", 0.625, 0.125, 0.313], ["Si", 0.875, 0.375, 0.313], ["Si", 0.625, 0.625, 0.313], ["Si", 0.875, 0.875, 0.313], ["Si", 0.0, 0.0, 0.2682], ["Si", 0.25, 0.25, 0.2682], ["Si", 0.0, 0.5, 0.2682], ["Si", 0.25, 0.75, 0.2682], ["Si", 0.5, 0.0, 0.2682], ["Si", 0.75, 0.25, 0.2682], ["Si", 0.5, 0.5, 0.2682], ["Si", 0.75, 0.75, 0.2682], ["Si", 0.125, 0.375, 0.2235], ["Si", 0.375, 0.125, 0.2235], ["Si", 0.125, 0.875, 0.2235], ["Si", 0.375, 0.625, 0.2235], ["Si", 0.625, 0.375, 0.2235], ["Si", 0.875, 0.125, 0.2235], ["Si", 0.625, 0.875, 0.2235], ["Si", 0.875, 0.625, 0.2235], ["Si", 0.0, 0.25, 0.1788], ["Si", 0.25, 0.0, 0.1788], ["Si", 0.0, 0.75, 0.1788], ["Si", 0.25, 0.5, 0.1788], ["Si", 0.5, 0.25, 0.1788], ["Si", 0.75, 0.0, 0.1788], ["Si", 0.5, 0.75, 0.1788], ["Si", 0.75, 0.5, 0.1788], ["Si", 0.125, 0.125, 0.1341], ["Si", 0.375, 0.375, 0.1341], ["Si", 0.125, 0.625, 0.1341], ["Si", 0.375, 0.875, 0.1341], ["Si", 0.625, 0.125, 0.1341], ["Si", 0.875, 0.375, 0.1341], ["Si", 0.625, 0.625, 0.1341], ["Si", 0.875, 0.875, 0.1341], ["Si", 0.0002, 0.9963, 0.0893], ["Si", 0.2473, 0.2517, 0.0878], ["Si", 0.997, 0.5007, 0.0883], ["Si", 0.2531, 0.7477, 0.0875], ["Si", 0.4966, 0.9988, 0.0872], ["Si", 0.7541, 0.25, 0.0903], ["Si", 0.5, 0.4971, 0.0896], ["Si", 0.7484, 0.7559, 0.0882], ["Si", 0.1133, 0.3688, 0.0421], ["Si", 0.3697, 0.1249, 0.042], ["Si", 0.126, 0.8754, 0.0434], ["Si", 0.3722, 0.6103, 0.0424], ["Si", 0.6328, 0.3778, 0.0464], ["Si", 0.8735, 0.1207, 0.0455], ["Si", 0.6195, 0.8724, 0.0404], ["Si", 0.8775, 0.6348, 0.0442], ["Si", 0.0066, 0.2228, 0.9968], ["Si", 0.2217, 0.02, 0.9965], ["Si", 0.0266, 0.7306, 0.9974], ["Si", 0.221, 0.5053, 0.9966], ["Si", 0.5222, 0.2371, 0.0042], ["Si", 0.7254, 0.0281, 0.9998], ["Si", 0.5153, 0.7158, 0.9986], ["Si", 0.7356, 0.5265, 0.002], ["Hf", 0.8423, 0.372, 0.5459], ["O", 0.9396, 0.1042, 0.6529], ["Hf", 0.1755, 0.4948, 0.8751], ["O", 0.2529, 0.1403, 0.6054], ["O", 0.7295, 0.3005, 0.5966], ["O", 0.1407, 0.9663, 0.7579], ["O", 0.0666, 0.335, 0.8796], ["O", 0.1351, 0.1552, 0.8181], ["O", 0.4441, 0.7514, 0.9533], ["O", 0.6386, 0.7487, 0.8118], ["O", 0.3838, 0.0552, 0.8018], ["O", 0.9809, 0.9412, 0.4911], ["Ga", 0.7547, 0.3803, 0.7465], ["O", 0.851, 0.164, 0.8489], ["O", 0.8374, 0.3359, 0.6928], ["Hf", 0.8667, 0.0218, 0.8954], ["Hf", 0.722, 0.7072, 0.6634], ["Ga", 0.0489, 0.8587, 0.7915], ["O", 0.4886, 0.1221, 0.5835], ["Hf", 0.3193, 0.8135, 0.9134], ["O", 0.4568, 0.4562, 0.4892], ["O", 0.0639, 0.3103, 0.6567], ["O", 0.743, 0.5286, 0.6546], ["O", 0.7449, 0.5235, 0.5574], ["O", 0.0065, 0.523, 0.7037], ["Ga", 0.5707, 0.9098, 0.6076], ["O", 0.0862, 0.2098, 0.7382], ["Ga", 0.6354, 0.6242, 0.7698], ["O", 0.0983, 0.8498, 0.8476], ["O", 0.1225, 0.13, 0.9843], ["O", 0.4575, 0.8907, 0.5653], ["O", 0.4632, 0.506, 0.6767], ["Hf", 0.0097, 0.7334, 0.8856], ["Ga", 0.1512, 0.4387, 0.6858], ["O", 0.0806, 0.7312, 0.751], ["O", 0.7978, 0.874, 0.6883], ["Hf", 0.1819, 0.847, 0.7075], ["O", 0.9915, 0.2739, 0.5635], ["O", 0.0328, 0.7291, 0.5525], ["O", 0.0537, 0.8645, 0.6643], ["Hf", 0.9713, 0.2077, 0.7939], ["O", 0.8108, 0.4794, 0.9598], ["O", 0.6185, 0.1293, 0.9895], ["O", 0.4911, 0.9742, 0.657], ["Ga", 0.1307, 0.1763, 0.8797], ["O", 0.2028, 0.6748, 0.8959], ["O", 0.9931, 0.7834, 0.9489], ["Hf", 0.5986, 0.3919, 0.6485], ["O", 0.6101, 0.7081, 0.7183], ["O", 0.2638, 0.9509, 0.9513], ["O", 0.5686, 0.2086, 0.6555], ["Hf", 0.5734, 0.4081, 0.8441], ["O", 0.7871, 0.0053, 0.952], ["Ga", 0.1205, 0.5889, 0.5869], ["O", 0.7798, 0.2861, 0.4943], ["O", 0.4818, 0.3109, 0.9605], ["Hf", 0.2521, 0.1278, 0.7543], ["O", 0.0066, 0.9995, 0.5832], ["Hf", 0.8893, 0.4019, 0.9094], ["Hf", 0.3346, 0.7686, 0.5482], ["Ga", 0.3876, 0.1907, 0.8379], ["O", 0.4039, 0.8301, 0.7634], ["O", 0.8769, 0.8986, 0.7837], ["O", 0.2103, 0.4952, 0.5479], ["O", 0.1292, 0.6219, 0.988], ["Hf", 0.4897, 0.8496, 0.7078], ["O", 0.6101, 0.9556, 0.7474], ["Hf", 0.8563, 0.6607, 0.5501], ["O", 0.6028, 0.3744, 0.7169], ["O", 0.6617, 0.9993, 0.8357], ["O", 0.5237, 0.5066, 0.7888], ["O", 0.8222, 0.7641, 0.6087], ["Ga", 0.0634, 0.8938, 0.5396], ["O", 0.118, 0.6276, 0.4601], ["Ga", 0.795, 0.797, 0.8232], ["O", 0.7166, 0.9985, 0.6051], ["Hf", 0.5057, 0.9093, 0.8104], ["O", 0.6154, 0.6213, 0.4606], ["O", 0.3966, 0.4383, 0.8734], ["O", 0.7305, 0.4241, 0.8751], ["O", 0.9626, 0.5263, 0.6025], ["O", 0.4389, 0.0052, 0.4893], ["O", 0.5645, 0.7557, 0.6376], ["Ga", 0.6843, 0.1614, 0.8286], ["O", 0.5439, 0.2283, 0.8596], ["Ga", 0.3657, 0.3398, 0.9221], ["O", 0.305, 0.2315, 0.508], ["O", 0.9292, 0.3774, 0.7821], ["Ga", 0.6497, 0.155, 0.6036], ["O", 0.3339, 0.7552, 0.6827], ["O", 0.94, 0.5097, 0.5048], ["O", 0.2983, 0.2031, 0.8904], ["Hf", 0.9053, 0.9263, 0.6334], ["O", 0.2157, 0.5194, 0.6383], ["O", 0.3538, 0.2381, 0.7055], ["Hf", 0.4198, 0.3972, 0.7386], ["O", 0.4638, 0.3859, 0.6015], ["O", 0.2331, 0.7229, 0.5999], ["Ga", 0.9544, 0.2132, 0.6981], ["Ga", 0.9077, 0.4642, 0.6571], ["O", 0.427, 0.6134, 0.5715], ["O", 0.6274, 0.1258, 0.4608], ["Hf", 0.0672, 0.1724, 0.6063], ["Hf", 0.3684, 0.6195, 0.6377], ["O", 0.2284, 0.9338, 0.5424], ["O", 0.2931, 0.0129, 0.6996], ["O", 0.3558, 0.2875, 0.7891], ["O", 0.6263, 0.6204, 0.9855], ["O", 0.677, 0.3037, 0.796], ["Hf", 0.9899, 0.5649, 0.773], ["O", 0.7851, 0.5509, 0.7578], ["O", 0.8571, 0.1257, 0.7466], ["O", 0.245, 0.4437, 0.9463], ["O", 0.1341, 0.1142, 0.465], ["O", 0.4196, 0.8655, 0.8653], ["Hf", 0.379, 0.4419, 0.5472], ["Hf", 0.3935, 0.1307, 0.6524], ["O", 0.7832, 0.7503, 0.5001], ["O", 0.0014, 0.5471, 0.898], ["O", 0.3099, 0.7479, 0.4856], ["O", 0.2564, 0.4661, 0.7296], ["O", 0.0362, 0.0567, 0.9022], ["Hf", 0.3574, 0.0697, 0.5416], ["Ga", 0.778, 0.9708, 0.7399], ["O", 0.1253, 0.528, 0.8156], ["O", 0.8514, 0.8467, 0.8776], ["O", 0.9359, 0.265, 0.952], ["O", 0.9175, 0.6741, 0.8231]]}, "structure_after_r2scan": {"lattice_angstrom": [[10.88, 0.0, 0.0], [0.0, 10.88, 0.0], [0.0, 0.0, 30.419]], "sites_fractional": [["Si", 0.0301, 0.0148, 0.4478], ["Si", 0.2404, 0.2219, 0.4548], ["Si", 0.011, 0.5322, 0.4548], ["Si", 0.2338, 0.7189, 0.4419], ["Si", 0.5201, 0.0351, 0.4451], ["Si", 0.7339, 0.232, 0.4476], ["Si", 0.5196, 0.5191, 0.4445], ["Si", 0.7272, 0.7254, 0.4503], ["Si", 0.1236, 0.3751, 0.4135], ["Si", 0.3757, 0.1337, 0.4013], ["Si", 0.1318, 0.8748, 0.4022], ["Si", 0.3757, 0.6166, 0.3987], ["Si", 0.6298, 0.3751, 0.4029], ["Si", 0.8798, 0.1221, 0.4057], ["Si", 0.6246, 0.8765, 0.4072], ["Si", 0.8736, 0.6267, 0.4045], ["Si", 0.0026, 0.2527, 0.3613], ["Si", 0.2536, 0.0015, 0.3574], ["Si", 0.9996, 0.7517, 0.3585], ["Si", 0.244, 0.4907, 0.359], ["Si", 0.5018, 0.2556, 0.357], ["Si", 0.7515, 0.9985, 0.3598], ["Si", 0.5009, 0.7531, 0.3585], ["Si", 0.7531, 0.5007, 0.358], ["Si", 0.125, 0.125, 0.313], ["Si", 0.375, 0.375, 0.313], ["Si", 0.125, 0.625, 0.313], ["Si", 0.375, 0.875, 0.313], ["Si", 0.625, 0.125, 0.313], ["Si", 0.875, 0.375, 0.313], ["Si", 0.625, 0.625, 0.313], ["Si", 0.875, 0.875, 0.313], ["Si", 0.0, 0.0, 0.2682], ["Si", 0.25, 0.25, 0.2682], ["Si", 0.0, 0.5, 0.2682], ["Si", 0.25, 0.75, 0.2682], ["Si", 0.5, 0.0, 0.2682], ["Si", 0.75, 0.25, 0.2682], ["Si", 0.5, 0.5, 0.2682], ["Si", 0.75, 0.75, 0.2682], ["Si", 0.125, 0.375, 0.2235], ["Si", 0.375, 0.125, 0.2235], ["Si", 0.125, 0.875, 0.2235], ["Si", 0.375, 0.625, 0.2235], ["Si", 0.625, 0.375, 0.2235], ["Si", 0.875, 0.125, 0.2235], ["Si", 0.625, 0.875, 0.2235], ["Si", 0.875, 0.625, 0.2235], ["Si", 0.0, 0.25, 0.1788], ["Si", 0.25, 0.0, 0.1788], ["Si", 0.0, 0.75, 0.1788], ["Si", 0.25, 0.5, 0.1788], ["Si", 0.5, 0.25, 0.1788], ["Si", 0.75, 0.0, 0.1788], ["Si", 0.5, 0.75, 0.1788], ["Si", 0.75, 0.5, 0.1788], ["Si", 0.125, 0.125, 0.1341], ["Si", 0.375, 0.375, 0.1341], ["Si", 0.125, 0.625, 0.1341], ["Si", 0.375, 0.875, 0.1341], ["Si", 0.625, 0.125, 0.1341], ["Si", 0.875, 0.375, 0.1341], ["Si", 0.625, 0.625, 0.1341], ["Si", 0.875, 0.875, 0.1341], ["Si", 0.999, 0.9981, 0.0887], ["Si", 0.248, 0.2504, 0.0879], ["Si", 0.9964, 0.5009, 0.0884], ["Si", 0.2525, 0.7486, 0.0874], ["Si", 0.4967, 0.999, 0.0868], ["Si", 0.7544, 0.25, 0.0896], ["Si", 0.4997, 0.4977, 0.0896], ["Si", 0.748, 0.7558, 0.0879], ["Si", 0.1137, 0.3684, 0.0428], ["Si", 0.3696, 0.1253, 0.041], ["Si", 0.1258, 0.877, 0.0429], ["Si", 0.3718, 0.6117, 0.0421], ["Si", 0.6319, 0.3785, 0.0462], ["Si", 0.8738, 0.1223, 0.0432], ["Si", 0.6195, 0.8731, 0.0392], ["Si", 0.8753, 0.6326, 0.0436], ["Si", 0.0109, 0.2259, 0.9956], ["Si", 0.2213, 0.0209, 0.9953], ["Si", 0.0252, 0.7309, 0.9986], ["Si", 0.2182, 0.5068, 0.9978], ["Si", 0.5216, 0.2394, 0.0038], ["Si", 0.7234, 0.0301, 0.9984], ["Si", 0.5143, 0.7156, 0.9983], ["Si", 0.7326, 0.5254, 0.0011], ["Hf", 0.8475, 0.3819, 0.5441], ["O", 0.9482, 0.1166, 0.6563], ["Hf", 0.1777, 0.4959, 0.8738], ["O", 0.2566, 0.1547, 0.6058], ["O", 0.7354, 0.3142, 0.5968], ["O", 0.1474, 0.9793, 0.7593], ["O", 0.0554, 0.3317, 0.8687], ["O", 0.1493, 0.1604, 0.8189], ["O", 0.4416, 0.7515, 0.9526], ["O", 0.6434, 0.7632, 0.8116], ["O", 0.3933, 0.0705, 0.8026], ["O", 0.9834, 0.9479, 0.4924], ["Ga", 0.757, 0.3969, 0.7464], ["O", 0.8444, 0.1932, 0.8503], ["O", 0.8417, 0.3472, 0.6939], ["Hf", 0.8418, 0.0248, 0.8902], ["Hf", 0.7284, 0.722, 0.6639], ["Ga", 0.0596, 0.8723, 0.794], ["O", 0.4952, 0.1276, 0.5846], ["Hf", 0.3198, 0.8149, 0.9125], ["O", 0.4596, 0.4636, 0.4893], ["O", 0.069, 0.3248, 0.6583], ["O", 0.7475, 0.5431, 0.6541], ["O", 0.7509, 0.5333, 0.5572], ["O", 0.0086, 0.5389, 0.7031], ["Ga", 0.5729, 0.9295, 0.609], ["O", 0.0919, 0.2307, 0.742], ["Ga", 0.6362, 0.6375, 0.7699], ["O", 0.1049, 0.8506, 0.8499], ["O", 0.1241, 0.1313, 0.9804], ["O", 0.467, 0.899, 0.5655], ["O", 0.4603, 0.5168, 0.6729], ["Hf", 0.0109, 0.7344, 0.8872], ["Ga", 0.1547, 0.4566, 0.6854], ["O", 0.0874, 0.7462, 0.7522], ["O", 0.8029, 0.8875, 0.6907], ["Hf", 0.1853, 0.8633, 0.7079], ["O", 0.9934, 0.283, 0.5652], ["O", 0.0369, 0.7404, 0.5538], ["O", 0.0564, 0.8762, 0.6652], ["Hf", 0.9835, 0.2342, 0.8013], ["O", 0.8032, 0.4753, 0.9577], ["O", 0.6177, 0.133, 0.9877], ["O", 0.4941, 0.9914, 0.6594], ["Ga", 0.1256, 0.175, 0.8815], ["O", 0.2045, 0.6729, 0.8949], ["O", 0.992, 0.7828, 0.9496], ["Hf", 0.6022, 0.407, 0.6471], ["O", 0.6121, 0.7203, 0.7183], ["O", 0.2622, 0.9525, 0.9492], ["O", 0.5725, 0.2251, 0.6563], ["Hf", 0.565, 0.4228, 0.8435], ["O", 0.78, 0.008, 0.9491], ["Ga", 0.1249, 0.6062, 0.5875], ["O", 0.7833, 0.2921, 0.4938], ["O", 0.4831, 0.3151, 0.9598], ["Hf", 0.2545, 0.1427, 0.7553], ["O", 0.0127, 0.0118, 0.585], ["Hf", 0.8837, 0.404, 0.907], ["Hf", 0.3424, 0.7824, 0.5469], ["Ga", 0.3794, 0.2059, 0.8386], ["O", 0.4156, 0.8472, 0.7658], ["O", 0.8851, 0.906, 0.7862], ["O", 0.2173, 0.5113, 0.5495], ["O", 0.1271, 0.6226, 0.9877], ["Hf", 0.5008, 0.8672, 0.7103], ["O", 0.6218, 0.9722, 0.7504], ["Hf", 0.8594, 0.6718, 0.5498], ["O", 0.6055, 0.3991, 0.7157], ["O", 0.6741, 0.0194, 0.8416], ["O", 0.5202, 0.5252, 0.789], ["O", 0.8254, 0.779, 0.6093], ["Ga", 0.0691, 0.9061, 0.5406], ["O", 0.1204, 0.6341, 0.4607], ["Ga", 0.8034, 0.7956, 0.8228], ["O", 0.7217, 0.0147, 0.6087], ["Hf", 0.5134, 0.9256, 0.8131], ["O", 0.6176, 0.6251, 0.46], ["O", 0.3836, 0.4434, 0.8736], ["O", 0.7216, 0.4392, 0.8732], ["O", 0.9673, 0.5392, 0.6028], ["O", 0.4425, 0.0102, 0.49], ["O", 0.5701, 0.7744, 0.6393], ["Ga", 0.6831, 0.1839, 0.8286], ["O", 0.5385, 0.243, 0.8587], ["Ga", 0.3611, 0.3454, 0.9242], ["O", 0.3049, 0.2331, 0.5054], ["O", 0.929, 0.395, 0.7814], ["Ga", 0.6538, 0.1709, 0.6046], ["O", 0.3409, 0.7763, 0.6852], ["O", 0.9447, 0.5167, 0.5044], ["O", 0.291, 0.2122, 0.8918], ["Hf", 0.9079, 0.9419, 0.6345], ["O", 0.2177, 0.5447, 0.6395], ["O", 0.358, 0.2546, 0.7057], ["Hf", 0.4213, 0.4125, 0.7378], ["O", 0.4707, 0.3881, 0.5992], ["O", 0.2411, 0.7421, 0.5993], ["Ga", 0.9597, 0.2265, 0.7022], ["Ga", 0.911, 0.4752, 0.6569], ["O", 0.4354, 0.6282, 0.5733], ["O", 0.6282, 0.1311, 0.4613], ["Hf", 0.0713, 0.1859, 0.6085], ["Hf", 0.3722, 0.6454, 0.6386], ["O", 0.2345, 0.9453, 0.5421], ["O", 0.2887, 0.0329, 0.6991], ["O", 0.3577, 0.3037, 0.7891], ["O", 0.6241, 0.6197, 0.9838], ["O", 0.6678, 0.3204, 0.7939], ["Hf", 0.9972, 0.5779, 0.7723], ["O", 0.787, 0.5684, 0.7566], ["O", 0.8697, 0.1401, 0.7518], ["O", 0.2377, 0.4445, 0.947], ["O", 0.1338, 0.1171, 0.4635], ["O", 0.425, 0.8707, 0.8657], ["Hf", 0.3871, 0.4609, 0.548], ["Hf", 0.3959, 0.147, 0.6527], ["O", 0.7855, 0.7552, 0.4991], ["O", 0.0007, 0.5453, 0.8972], ["O", 0.3142, 0.7538, 0.4851], ["O", 0.2601, 0.4855, 0.7292], ["O", 0.0144, 0.0603, 0.8951], ["Hf", 0.3619, 0.0823, 0.5408], ["Ga", 0.7908, 0.9863, 0.7429], ["O", 0.131, 0.5344, 0.8146], ["O", 0.8503, 0.8452, 0.878], ["O", 0.9503, 0.2764, 0.9496], ["O", 0.9228, 0.6749, 0.8236]]}, "definitions": "The barrier for holes is the channel's valence edge less the insulator's, and that for electrons is the insulator's conduction edge less the channel's. By our own rule, the glass's valence edge passes over one filled level for every 20 anions, which in oxides usually puts it 0.2 to 0.7 eV under the highest, and with nitrogen can put it further. Its conduction edge passes over up to as many empty levels that are spread over fewer than ten atoms.", "run_times": ["r²SCAN and HSE06 on the channel's crystal in our DFT code (8 atoms): 26 s on 16 vCPUs (Intel Xeon).", "melt, quench and vibrations of the glass with PET-MAD, 6 runs (112 atoms): 1,640 to 2,486 s each on 4 vCPUs (AMD EPYC).", "r²SCAN relaxation of the glass in our DFT code, 6 runs (112 atoms): 163 to 326 s each on 16 vCPUs (AMD EPYC, Intel Xeon).", "levels of the glass in our DFT code, once with HSE06 and twice with dielectric-dependent PBE0, 6 runs (112 atoms): 487 to 642 s each on 16 vCPUs (AMD EPYC).", "melt and quench of the insulator on the channel with PET-MAD, 10 runs (216 atoms): 595 to 1,636 s each on 16 vCPUs (AMD EPYC, Intel Xeon).", "r²SCAN relaxation of the stack in our DFT code, 10 runs (216 atoms): 131 to 555 s each on 16 vCPUs (AMD EPYC, Intel Xeon)."]}